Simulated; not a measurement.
{"property": "binding energies and charge levels of a defect pair", "host": "α-quartz SiO₂", "formula": "SiO2", "space_group": "P3_221", "defect": "C on a site of Si next to a vacancy of O", "symbol": "C_Si–v_O", "method": "The defects' values and the gaps are calculated by DFT, and not measured. The main ones are the hybrid HSE06's, with PBE0's and r²SCAN's beside them where those were obtained. The program is the DFT code, a plane-wave PAW code, at 420 eV, with one mean-value k-point in each supercell. In every functional the cell is held at r²SCAN's lattice, and the host's sites and the distances between them are r²SCAN's. At each charge r²SCAN relaxed many starts in the small cell (sites, bonds made or broken, spins and random moves), and the best of those in the main cell. HSE06 then relaxed the best few at the charges that might be stable, with further starts where a carrier might settle on one atom. PBE0, whose gap is wider, relaxed HSE06's lowest states again. Charged cells have Kumagai and Oba's correction (Phys. Rev. B 89, 195205), by our own code, with the static permittivity. Band edges are the perfect crystal's in the same functional, a hybrid's from a coarse mesh plus r²SCAN's change to a fine one, and they aren't shifted to the measured gap. As a check of the size, r²SCAN's lowest structures were relaxed again in the large cell. There is no spin–orbit coupling, dispersion term or vibrational energy. Each run's spin is collinear and fixed. Open shells with no net spin were tried only on dangling bonds in a covalent crystal, or where some moments had turned over by themselves. Holes on separate anions were mostly tried only with parallel spins, so their net spin is undecided.", "known_error": "Against 60 measured levels of pairs, most of them in Si and none a deep one in an oxide, this method's HSE06 missed by 0.09 eV on average and by at most 0.42, so close levels or spins may be in the wrong order, and 14 of the 60 came out metastable or at or beyond a band's edge. Against 18 measured binding energies HSE06 missed by 0.21 eV on average and by at most 0.74, nearly always binding too strongly. Other functionals' values weren't checked against measurements. Levels in wide-gap oxides and nitrides are probably less sure, since they move with the share of exact exchange. The large cell moved about 95% of r²SCAN's levels and bindings by 0.09 eV or less, though it tends to move a layered host's further. Searching 61 defects again, with three times the random moves, found a lower state in HSE06 for 5 of them, by 0.2 to 0.5 eV, and at 7 of 183 stable charges.", "definitions": "The two parts are nearest neighbours of their kinds of site, and an interstitial lies beside its partner or on an atom beside it. A binding energy is the separate parts' energy less the pair's, so it's positive where they attract. At a fixed charge the parts share it in the cheapest way that their counted states allow, which may leave a hole (h⁺) or an electron (e⁻) to the crystal. At a given Fermi level each has its own stable charge, and electrons come and go at that level. A neutral defect is the lowest of its neutral state and its charged ones with their carriers given to the crystal, at the band's edge or self-trapped. Each charge has the lowest sites, shape and spin that were found for it, so a level may join states on unlike sites. Levels are thermodynamic. Stable charges, structures and unlabelled values are HSE06's. A level at or just beyond an edge is of a localised state, and may lie inside the real gap, above all where HSE06's is too narrow. Another functional's values are for the same charges, from its own valence band, and may lie outside its own gap. They're left out where no such state was obtained in it, or its lowest isn't counted. A state isn't counted if a carrier has over 30% of its weight spread on the far half of the atoms, so shallow, hydrogen-like levels are missing, and such a donor or acceptor shows as charged across the gap. Nor is one in which the host breaks down at an extreme charge, by joining its anions with more holes than the parts bring or by further atoms leaving their sites, though most that have a milder charge's shape do count, as do most pairs with v_O at +2. Such states weren't searched in full. A state's energy is its cell's less the perfect cell's, with its electrons exchanged at the valence band's top and no reservoir for its atoms. Its nearest atoms are in Å from its middle. An atom's moment is the spin in its share of the cell, which can be a neighbour's dangling bond's. A small v is a vacancy.", "notes_with_values_in_HSE06_unless_they_name_another_method": ["Some of these results are doubtful; see the notes after them."], "band_gap_eV": {"HSE06": 7.78, "PBE0": 8.55, "r2SCAN": 6.6}, "binding_energies": {"at_fixed_charge": [{"reaction": "C_Si(0) + v_O(+2) → C_Si–v_O(+2)", "binding_eV": {"HSE06": 3.25, "PBE0": 3.25, "r2SCAN": 3.32, "r2SCAN_in_the_large_cell": 3.18}}, {"reaction": "C_Si(0) + v_O(0) → C_Si–v_O(0)", "binding_eV": {"HSE06": 0.62, "PBE0": 0.62, "r2SCAN": 0.74, "r2SCAN_in_the_large_cell": 0.95}}, {"reaction": "C_Si(0) + v_O(-1) → C_Si–v_O(-1)", "binding_eV": {"HSE06": 1.7, "PBE0": 1.71, "r2SCAN": 1.92, "r2SCAN_in_the_large_cell": 1.88}}, {"reaction": "C_Si(-2) + v_O(0) → C_Si–v_O(-2)", "doubt": "Undecided, since in HSE06 it would move by -0.5 eV with the rearranged states that aren't counted.", "binding_eV": {"HSE06": 1.62, "PBE0": 1.62, "r2SCAN": 1.67, "r2SCAN_in_the_large_cell": 1.68}}, {"reaction": "C_Si(-2) + v_O(-1) → C_Si–v_O(-3)", "doubt": "Undecided, since in HSE06 it would move by -0.5 eV with the rearranged states that aren't counted.", "binding_eV": {"HSE06": 1.63, "PBE0": 1.64, "r2SCAN": 1.74, "r2SCAN_in_the_large_cell": 1.7}}], "by_fermi_level_in_HSE06": [{"fermi_level": "the valence band's top", "reaction": "C_Si(+1) + v_O(+2) + e⁻ → C_Si–v_O(+2)", "doubt": "Undecided, since in HSE06 it would move by -0.6 eV with the rearranged states that aren't counted.", "binding_eV": {"HSE06": 2.45}}, {"fermi_level": "mid-gap", "reaction": "C_Si(0) + v_O(0) → C_Si–v_O(0)", "binding_eV": {"HSE06": 0.62}}, {"fermi_level": "the conduction band's bottom", "reaction": "C_Si(-2) + v_O(-1) → C_Si–v_O(-3)", "doubt": "Undecided, since in HSE06 it would move by -0.8 eV with the rearranged states that aren't counted.", "binding_eV": {"HSE06": 1.63}}], "between_neutral_defects_in_HSE06": {"binding_eV": {"HSE06": 0.62}, "with_their_carriers_in_the_crystal": []}}, "stable_charges_in_HSE06": [2, 0, -1, -2, -3], "charge_transition_levels": [{"transition": "(+2/0)", "above_valence_band_eV": {"HSE06": 3.77, "PBE0": 4.17, "r2SCAN": 2.9, "r2SCAN_in_the_large_cell": 2.67}, "below_conduction_band_in_HSE06_eV": 4.01}, {"transition": "(0/-1)", "above_valence_band_eV": {"HSE06": 6.67, "PBE0": 7.06, "r2SCAN": 5.62, "r2SCAN_in_the_large_cell": 5.89}, "below_conduction_band_in_HSE06_eV": 1.11}, {"transition": "(-1/-2)", "above_valence_band_eV": {"HSE06": 7.57, "PBE0": 7.97, "r2SCAN": 6.69, "r2SCAN_in_the_large_cell": 6.67}, "below_conduction_band_in_HSE06_eV": 0.21}, {"transition": "(-2/-3)", "above_valence_band_eV": {"HSE06": 7.73, "PBE0": 8.13, "r2SCAN": 6.72, "r2SCAN_in_the_large_cell": 6.8}, "below_conduction_band_in_HSE06_eV": 0.05}], "levels_of_metastable_charges_between": [{"transition": "(+2/+1)", "above_valence_band_eV": {"HSE06": 4.25, "r2SCAN": 3.31}, "below_conduction_band_in_HSE06_eV": 3.53}, {"transition": "(+1/0)", "above_valence_band_eV": {"HSE06": 3.28, "r2SCAN": 2.49}, "below_conduction_band_in_HSE06_eV": 4.5}], "parts_alone": {"C_Si": {"stable_charges_in_HSE06": [1, 0, -2], "charge_transition_levels": [{"transition": "(+1/0)", "above_valence_band_eV": {"HSE06": 0.8, "PBE0": 1.2, "r2SCAN": 0.06, "r2SCAN_in_the_large_cell": 0.04}, "below_conduction_band_in_HSE06_eV": 6.98}, {"transition": "(0/-2)", "above_valence_band_eV": {"HSE06": 7.62, "PBE0": 8.01, "r2SCAN": 6.61, "r2SCAN_in_the_large_cell": 6.65}, "below_conduction_band_in_HSE06_eV": 0.16}], "levels_of_metastable_charges_between": [{"transition": "(-1/-2)", "above_valence_band_eV": {"HSE06": 7.36, "PBE0": 7.76, "r2SCAN": 6.46, "r2SCAN_in_the_large_cell": 6.46}, "below_conduction_band_in_HSE06_eV": 0.42}]}, "v_O": {"stable_charges_in_HSE06": [2, 0, -1], "charge_transition_levels": [{"transition": "(+2/0)", "above_valence_band_eV": {"HSE06": 2.45, "PBE0": 2.85, "r2SCAN": 1.61, "r2SCAN_in_the_large_cell": 1.56}, "below_conduction_band_in_HSE06_eV": 5.33}, {"transition": "(0/-1)", "above_valence_band_eV": {"HSE06": 7.75, "PBE0": 8.15, "r2SCAN": 6.79, "r2SCAN_in_the_large_cell": 6.83}, "below_conduction_band_in_HSE06_eV": 0.04}], "levels_of_metastable_charges_between": [{"transition": "(+2/+1)", "above_valence_band_eV": {"HSE06": 3.26, "r2SCAN": 2.36}, "below_conduction_band_in_HSE06_eV": 4.52}, {"transition": "(+1/0)", "above_valence_band_eV": {"HSE06": 1.64, "r2SCAN": 0.86}, "below_conduction_band_in_HSE06_eV": 6.14}], "levels_at_or_just_beyond_an_edge_in_HSE06": [{"transition": "(-1/-2)", "above_valence_band_eV": {"HSE06": 8.12, "PBE0": 8.53, "r2SCAN": 7.24, "r2SCAN_in_the_large_cell": 7.22}, "below_conduction_band_in_HSE06_eV": -0.34, "below_conduction_band_in_PBE0_eV": 0.02}]}}, "states": [{"method": "HSE06", "charge": 2, "stable_for_fermi_levels_eV": [0.0, 3.77], "net_spin_μB": 0, "structure": "One C lies 0.75 Å from a 4-fold site of Si, with 3 O at 1.26 to 1.28 Å. One Si lies between the sites, with 4 O at 1.58 to 1.81 Å. A 2-fold site of O is empty, 2.35 Å from the C and 3.02 Å from the Si. A 4-fold site of Si is empty, 3.75 Å from the C and 1.40 Å from the Si. The two empty sites are 1.62 Å apart. Those two atoms are 5.10 Å apart.", "energy_eV": {"HSE06": 954.071}, "of_which_Kumagai_Oba_correction_eV": 1.08, "nearest_atoms": ["C 1.14 -2.01 1.53", "Si -1.25 1.30 -1.52", "O 0.17 -1.80 2.31", "O 0.96 -2.57 0.40", "O 2.31 -1.63 1.86", "O -1.60 1.93 -0.11", "O -1.65 -0.23 -1.60", "O 0.26 1.49 -1.97", "O -2.19 2.27 -2.72"]}, {"method": "HSE06", "charge": 1, "stable_for_fermi_levels_eV": null, "net_spin_μB": 1, "structure": "One C lies 0.61 Å from a 4-fold site of Si, with 3 O at 1.27 to 1.28 Å. A 2-fold site of O is empty, 2.23 Å from the C. Its largest moments, in μB, are 0.69 on Si.", "energy_eV": {"HSE06": 958.324}, "of_which_Kumagai_Oba_correction_eV": 0.267}, {"method": "HSE06", "charge": 0, "stable_for_fermi_levels_eV": [3.77, 6.67], "net_spin_μB": 0, "structure": "One C lies on a 4-fold site of Si, with 3 O at 1.40 Å and 1 Si at 2.11 Å.", "energy_eV": {"HSE06": 961.607}, "of_which_Kumagai_Oba_correction_eV": 0, "nearest_atoms": ["C 0.00 0.00 0.00", "O 1.18 0.33 0.67", "O 0.21 -1.04 -0.92", "O -0.90 -0.48 0.96", "Si -0.90 1.46 -1.22", "O -1.70 2.52 -0.30", "O -2.63 5.04 -0.77"], "next_state_found": {"method": "HSE06", "higher_by_eV": {"HSE06": 0.06}, "net_spin_μB": 0, "structure": "One C lies 0.55 Å from a 4-fold site of Si, with 3 O at 1.38 to 1.41 Å and 1 Si at 2.10 Å. A 2-fold site of O is empty, 1.12 Å from the C."}}, {"method": "HSE06", "charge": -1, "stable_for_fermi_levels_eV": [6.67, 7.57], "net_spin_μB": 1, "structure": "One C lies 0.99 Å from a 4-fold site of Si, with 2 O at 1.34 to 1.38 Å and 1 Si at 1.88 Å. A 2-fold site of O is empty, 1.22 Å from the C. Of the host's other atoms, these have drawn together: O–Si from 3.53 to 1.88 Å. Its largest moments, in μB, are 0.68 on C and 0.10 on O.", "energy_eV": {"HSE06": 968.276}, "of_which_Kumagai_Oba_correction_eV": 0.43, "nearest_atoms": ["C -0.45 -0.42 -0.04", "Si 1.07 -0.18 1.04", "O -1.60 -0.59 0.61", "O -0.49 -0.73 -1.39", "O 2.42 -0.34 0.18", "O 1.26 1.17 1.98", "O -2.32 1.40 -0.67", "Si -3.06 0.27 0.64", "O -3.18 1.40 1.82"], "next_state_found": {"method": "HSE06", "higher_by_eV": {"HSE06": 0.03}, "net_spin_μB": 1, "structure": "One O lies between the sites, with 1 C at 1.35 Å and 1 Si at 1.60 Å. One C lies 0.93 Å from a 2-fold site of O, with 2 O at 1.35 to 1.36 Å and 1 Si at 1.87 Å. A 4-fold site of Si is empty, 1.37 Å from the O and 1.04 Å from the C. A 2-fold site of O is empty, 1.15 Å from the O and 2.14 Å from the C. The two empty sites are 1.61 Å apart. Those two atoms are 1.35 Å apart. Its largest moments, in μB, are 0.68 on C."}}, {"method": "HSE06", "charge": -2, "stable_for_fermi_levels_eV": [7.57, 7.73], "net_spin_μB": 0, "structure": "One C lies between the sites, with 2 O at 1.42 to 1.43 Å and 1 Si at 1.81 Å. A 2-fold site of O is empty, 1.54 Å from the C. A 4-fold site of Si is empty, 1.32 Å from the C. The two empty sites are 1.61 Å apart.", "energy_eV": {"HSE06": 975.848}, "of_which_Kumagai_Oba_correction_eV": 1.592, "nearest_atoms": ["C -0.58 -0.49 -0.24", "Si -0.78 1.04 -1.19", "O -0.55 -0.60 1.19", "O 0.18 -1.55 -0.80", "O 2.46 -0.43 0.72", "O -1.70 2.15 -0.37", "O 0.26 2.06 -2.10"], "next_state_found": {"method": "HSE06", "higher_by_eV": {"HSE06": 0.12}, "net_spin_μB": 0, "structure": "One C lies 0.93 Å from a 2-fold site of O, with 2 O at 1.46 to 1.49 Å and 1 Si at 1.91 Å. A 4-fold site of Si is empty, 1.33 Å from the C."}}, {"method": "HSE06", "charge": -3, "stable_for_fermi_levels_eV": [7.73, 7.78], "net_spin_μB": 1, "structure": "One C lies between the sites, with 1 O at 1.35 Å and 2 Si at 1.83 to 1.99 Å. A 2-fold site of O is empty, 2.04 Å from the C. A 4-fold site of Si is empty, 2.20 Å from the C. The two empty sites are 1.61 Å apart. Its largest moments, in μB, are 0.71 on C and 0.11 on O.", "energy_eV": {"HSE06": 983.578}, "of_which_Kumagai_Oba_correction_eV": 3.363, "nearest_atoms": ["C -0.52 -0.53 -1.07", "O 0.41 -1.35 -0.52", "Si -0.90 1.26 -1.08", "O -0.39 -1.08 2.35", "O -1.48 2.27 0.07", "Si -1.77 -0.67 -2.62", "O 2.52 -0.10 1.07", "O -2.13 0.90 -2.09"], "next_state_found": {"method": "HSE06", "higher_by_eV": {"HSE06": 0.59}, "net_spin_μB": 1, "structure": "One C lies between the sites, with 1 O at 1.39 Å and 2 Si at 1.92 to 2.10 Å. A 2-fold site of O is empty, 1.14 Å from the C. A 4-fold site of Si is empty, 1.92 Å from the C. The two empty sites are 1.61 Å apart. Its largest moments, in μB, are 0.75 on C."}}, {"method": "HSE06", "charge": -4, "stable_for_fermi_levels_eV": null, "net_spin_μB": 0, "structure": "One Si lies between the sites, with 3 O at 1.61 to 1.64 Å, 1 C at 1.87 Å and 1 Si at 2.53 Å. One C lies between the sites, with 1 O at 1.43 Å and 3 Si at 1.83 to 2.21 Å. A 2-fold site of O is empty, 3.73 Å from the Si and 2.19 Å from the C. A 4-fold site of Si is empty, 1.41 Å from the Si and 3.24 Å from the C. A 4-fold site of Si is empty, 3.54 Å from the Si and 2.29 Å from the C. Those two atoms are 1.87 Å apart.", "energy_eV": {"HSE06": 992.068}, "of_which_Kumagai_Oba_correction_eV": 5.432}], "search": {"charges_tried": [-4, -3, -2, -1, 0, 1, 2, 3, 4], "r2SCAN_relaxations_in_the_small_cell": 471, "r2SCAN_relaxations_in_the_main_cell": 63, "HSE06_relaxations": 26}, "host_crystal": {"lattice": "relaxed in r²SCAN", "primitive_cell_Å": ["4.9208 0.0000 0.0000", "-2.4604 4.2615 0.0000", "0.0000 0.0000 5.4165"], "atoms_Å": ["Si 2.3079 0.0000 3.6110", "Si -1.1539 1.9987 1.8055", "Si 1.3064 2.2628 0.0000", "O -1.0889 3.1153 2.9720", "O 0.3069 1.7608 1.1665", "O 0.7820 3.6469 4.7775", "O 3.2424 0.6146 2.4444", "O 1.3715 1.1462 4.2499", "O 2.7673 2.5007 0.6389"], "static_permittivity_in_r2SCAN_xx_yy_zz": [4.4, 4.4, 4.6], "supercells": {"small": {"atoms": 72, "nearest_image_Å": 10.1}, "main": {"atoms": 144, "nearest_image_Å": 13, "matrix": [[-2, 1, 0], [-2, -3, 0], [2, 1, 2]], "k_point": [0.23, -0.23, -0.25]}, "large": {"atoms": 288, "nearest_image_Å": 16.9}}}, "notes_on_the_results": {"notes_with_values_in_HSE06_unless_they_name_another_method": ["C_Si–v_O(+2) fits a point charge poorly, so its correction may be off by 0.2 eV, by a rough estimate.", "C_Si–v_O(0) moves, in r²SCAN, by -0.31 eV in the large cell, so its energy isn't converged with the size.", "C_Si–v_O(0) has no site that counts as empty, since an atom has moved to within 1 Å of the vacancy's.", "C_Si–v_O(-3) has more electrons than such parts usually hold, near the conduction band, so some may be the host's own.", "C_Si–v_O(-3) has a charge correction of 3.4 eV, so its energy is less sure.", "C_Si–v_O(-3) fits a point charge poorly, so its correction may be off by 0.2 eV, by a rough estimate.", "C_Si(-2) has more electrons than such parts usually hold, near the conduction band, so some may be the host's own.", "C_Si(-2) has a state in which atoms of the host have left their sites, which isn't counted, whether the host or a guest holds the further electrons. It would lie under the more positive charges for a Fermi level above 7.39 eV. The state that is given lies 0.45 eV above it.", "C_Si(+2) has a state in which atoms of the host have joined or left their sites, which isn't counted, whether the host or a guest holds the further holes. It would lie under the less positive charges for a Fermi level below 0.59 eV.", "v_O(-2) has a state in which atoms of the host have left their sites to take the further electrons, which isn't counted. It would lie under the more positive charges for a Fermi level above 7.60 eV."]}, "run_times": ["search of many r²SCAN relaxations, four at a time, in the small cell, 13 runs (71 to 72 atoms): 560 to 1,138 s each on 16 vCPUs (AMD EPYC).", "r²SCAN relaxation, in the main cell, 64 runs: 29 to 217 s each on 8 vCPUs (AMD EPYC, Intel Xeon).", "HSE06 band edges, in the primitive cell (9 atoms): 14 s on 32 vCPUs (AMD EPYC).", "r²SCAN band edges, in the primitive cell, 2 runs (9 atoms): 5 to 16 s each on 32 vCPUs (AMD EPYC).", "HSE06 relaxation, in the main cell, 27 runs: 5 to 14 s each on one H100.", "HSE06 relaxation, in the main cell, which ended unfinished: 14 s on one H100.", "r²SCAN relaxation, in the large cell: 27 s on 32 vCPUs (AMD EPYC).", "r²SCAN relaxation, in the large cell, 5 runs: 6 to 14 s each on one H100.", "PBE0 relaxation, in the main cell, 6 runs: 5 to 8 s each on one H100.", "PBE0 band edges, in the primitive cell (9 atoms): 12 s on 32 vCPUs (AMD EPYC)."]}